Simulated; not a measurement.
{"formula": "SrMnO2Br", "space_group": "Cmcm", "property": "Bader charges", "method": {"name": "r²SCAN+U (U = 1.7 eV on Mn), with Bader's analysis of the density", "program": "our DFT code", "known_error": "In our tests on over 100 crystals, our DFT code's and VASP's mean charges of an element differed by 0.01 e in the median, and by about 0.3 e at most, in perchlorates, where our DFT code's match a calculation with all the electrons."}, "notes": ["A Bader charge is not an oxidation state: in a salt it's usually smaller, and in an alloy it also counts how the atoms share the space.", "Our own script averages the atoms' charges, and gives any maximum of the density on a bond between two like atoms of a non-metal or metalloid to those atoms.", "The remaining notes are on the crystal's structure and ground state.", "In our tests on oxides, the gap in r²SCAN with a U missed measured ones by 0.5 eV on average, and was about as often too wide as too narrow.", "r²SCAN+U can choose the wrong magnetic order, or give one to a crystal that really has none."], "structure": {"cell": {"a": 5.764, "b": 12.438, "c": 5.478}, "sites": [["Sr", "4c", 0, 0.1136, 0.25], ["Mn", "4c", 0, 0.4921, 0.25], ["O", "8e", 0.2755, 0, 0], ["Br", "4c", 0, 0.7432, 0.25]], "relaxed_in": "r²SCAN+U (U = 1.7 eV on Mn)", "starting_structure": "a calculated one from the Alexandria database"}, "values": {"mean_charges_e": {"Sr": 1.64, "Mn": 1.72, "O": -1.27, "Br": -0.81}, "mean_basin_volumes_Å3": {"Sr": 18.0, "Mn": 11.2, "O": 15.0, "Br": 38.9}}, "ground_state": {"method": "r²SCAN+U", "program": "our DFT code", "energy_above_hull_meV_per_atom": 0, "magnetic_order": "antiferromagnetic"}, "run_times": {"this_property": ["Our DFT code, r²SCAN+U single point with Bader charges (20 atoms, 120 k-points, spin-polarised): 23 s on 16 vCPUs (AMD EPYC)."]}}